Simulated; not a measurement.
{"formula": "Sc2CoNi", "space_group": "Amm2", "property": "relaxed structure and formation energy", "method": {"name": "r²SCAN", "program": "dft", "known_error": "On magnetic metals in our tests, it missed measured formation enthalpies by 0.08 eV per atom and volumes by 2% on average. Its competing phases and elements may have used any of our builds. Put on one zero, their energies agreed within 0.13 meV per atom in nine of ten, but about one magnetic run in fifty ended in another state."}, "notes": ["A learned potential took the relaxation's first steps, and DFT finished it. No distortion of lower symmetry was looked for, except any that an order of spins or orbitals brings, so the crystal may be unstable against one.", "The hull is built from a list of measured and predicted phases of these elements, in the same method. Most of those were relaxed by a learned potential and then loosely by DFT, which in a few left the potential's cell as it was.", "In our tests the cohesive energies of 22 transition metals missed by 0.4 eV per atom on average, and a compound carries its elements' errors in proportion.", "The states at the Fermi level are averaged over about 0.1 eV.", "A label such as Sc1 counts that element's sites, in the structure's order.", "The formation energy is relative to hcp Sc (ferromagnetic in r²SCAN, unlike the real metal; the moments lower that metal by about 40 meV per Sc atom), ferromagnetic fcc Co (lower in r²SCAN than its usual form) and ferromagnetic fcc Ni.", "r²SCAN puts the magnetic metals Cr, Fe and Co too low in energy beside many of their compounds, so one that has been made can seem unstable, most of all where that element is among its competing phases. In our tests, the formation energies of CoSb, Co₂P, Zr₂Co, HfCo₂, FeGe, FeSi and Cr₃Si lay about 0.1 to 0.2 eV per atom above measured ones, but those of Pt's alloys with Cr or Fe (CrPt₃, FePt, FePt₃ and Fe₃Pt) lay about as far below.", "r²SCAN can give a metal moments that are too large, or that the real one lacks, and can choose the wrong order."], "structure": {"cell": {"a": 3.828, "b": 3.49, "c": 9.924}, "sites": [["Sc", "2a", 0, 0, 0], ["Sc", "2b", 0.5, 0, 0.29], ["Co", "2a", 0, 0, 0.7146], ["Ni", "2b", 0.5, 0, 0.5717]], "relaxed_in": "r²SCAN", "before_relaxation": {"source": "a calculated one from the Alexandria database", "space_group": "Amm2", "cell": {"a": 3.872, "b": 3.514, "c": 9.702}, "sites": [["Sc", "2a", 0, 0, 0], ["Sc", "2b", 0.5, 0, 0.289], ["Co", "2a", 0, 0, 0.7201], ["Ni", "2b", 0.5, 0, 0.572]]}}, "values": {"formation_energy_eV_per_atom": -0.261, "energy_above_hull_meV_per_atom": 140, "cohesive_energy_eV_per_atom": 4.62, "band_gap_eV": 0.0, "states_at_fermi_level_per_eV_per_atom": 0.74, "unenhanced_sommerfeld_coefficient_mJ_per_K2_per_mol_of_atoms": 1.75, "density_g_per_cm3": 5.2, "volume_Å3_per_atom": 16.57, "magnetic_order": "antiferromagnetic", "kind_of_order_is_decided_in_this_method": true, "net_moment_μB_per_formula_unit": 0.0, "dimensions_of_bonding": 3, "is_polar": true, "nearest_neighbours_Å": {"Co–Ni": 2.38, "Sc–Ni": 2.69, "Sc–Co": 2.7}, "neighbours": {"Sc1": "4 Ni at 2.69 Å, 3 Co (2 at 2.75 and 1 at 2.83 Å) and 8 Sc (4 at 3.32, 2 at 3.46 and 2 at 3.49 Å)", "Sc2": "4 Co at 2.70 Å, 3 Ni (2 at 2.78 and 1 at 2.80 Å) and 8 Sc (4 at 3.32, 2 at 3.46 and 2 at 3.49 Å)", "Co": "2 Ni at 2.38 Å (107° apart) and 7 Sc (4 at 2.70, 2 at 2.75 and 1 at 2.83 Å)", "Ni": "2 Co at 2.38 Å (107° apart) and 7 Sc (4 at 2.69, 2 at 2.78 and 1 at 2.80 Å)"}, "shortest_distances_of_other_pairs_Å": {"Co–Co": 3.49, "Ni–Ni": 3.49}, "lowest_mixture_of_other_formulas": [{"formula": "Sc3Co2Ni", "space_group": "P4/mmm", "share_of_atoms": 0.5, "formation_energy_eV_per_atom": -0.369, "structure_is_from": "Alexandria"}, {"formula": "Sc3CoNi2", "space_group": "P4/mmm", "share_of_atoms": 0.5, "formation_energy_eV_per_atom": -0.419, "structure_is_from": "Alexandria"}], "energy_above_that_mixture_meV_per_atom": 132}, "notes_on_the_results": {"notes": ["The crystal lies 140 meV per atom above another structure of this formula, one from Alexandria in space group P4/mmm. That structure has a formation energy of −0.401 eV per atom and 15.6 Å³ per atom, and is listed with 4 atoms in its primitive cell. On its own mesh of k-points, that structure's gap is zero in r²SCAN."]}, "run_times": {"relaxation_and_ground_state": ["The learned potential PET-OMat, first guess at the structure, which DFT may not use (4 atoms): 11 s on 4 vCPUs (AMD EPYC).", "r²SCAN single point, 11 runs: from 9 s (4 atoms, 480 k-points, light settings) to 43 s (8 atoms, 270 k-points, spin-polarised, light settings) on 4 vCPUs (Intel Xeon), summing to 4.1 min.", "r²SCAN single point, 2 runs (spin-polarised): 23 s (16 atoms, 160 k-points, light settings) and 39 s (8 atoms, 1,650 k-points) on 16 vCPUs (Intel Xeon).", "r²SCAN relaxation, 3 runs (spin-polarised): from 33 s (4 atoms, 576 k-points, 7 steps) to 91 s (4 atoms, 3,300 k-points, 6 steps) on 16 vCPUs (Intel Xeon), summing to 2.8 min.", "r²SCAN single point with band energies (8 atoms, 1,650 k-points, bands at 300 k-points, spin-polarised): 2.7 min on 16 vCPUs (Intel Xeon).", "Together these used 2.0 vCPU-hours."]}}